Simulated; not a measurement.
{"formula": "Sr2YAgCu2O7", "space_group": "Ima2", "property": "band gap", "method": {"name": "HSE06, without phonons or spin–orbit coupling", "program": "dft", "known_error": "In our tests HSE06 left no gap in two magnets that are measured to have one of about 1 eV or more."}, "notes": ["The calculation keeps the crystal's symmetry, so it could miss a gap that needs orbitals or charges to order, or atoms to pair.", "The remaining notes are on the crystal's structure and ground state.", "r²SCAN binds monovalent Cu in oxides too weakly against divalent Cu and the metal, by about 0.1 eV for each Cu atom in our test against measurement. So it makes Cu₂O unstable against CuO and Cu, though the real one is stable.", "Without a U, r²SCAN can turn an insulating oxide or halide with moments into a metal.", "r²SCAN can give a metal moments that are too large, or that the real one lacks, and can choose the wrong order."], "structure": {"cell": {"a": 23.729, "b": 5.328, "c": 5.335}, "sites": [["Ag", "4b", 0.25, 0.0163, 0], ["Sr", "8c", 0.1507, 0.5005, 0.0128], ["Y", "4a", 0, 0, 0.5102], ["Cu", "8c", 0.0728, 0.0002, 0.0108], ["O", "4b", 0.25, 0.0293, 0.5792], ["O", "8c", 0.0604, 0.2499, 0.7604], ["O", "8c", 0.061, 0.7498, 0.2603], ["O", "8c", 0.1636, 0.0031, 0.0118]], "relaxed_in": "r²SCAN", "starting_structure": "a calculated one from the Alexandria database"}, "values": {"band_gap_eV": 0.0, "sizes_of_the_largest_moments_within_atomic_spheres_μB": {"Cu": 0.65, "O": 0.16}}, "ground_state": {"method": "r²SCAN", "program": "dft", "energy_above_hull_meV_per_atom": 77, "band_gap_eV": 0.0, "magnetic_order": "antiferromagnetic"}, "run_times": {"this_property": ["HSE06 single point with band energies (26 atoms, 64 k-points, bands at 5 k-points, spin-polarised): 3.0 min on 32 vCPUs (AMD EPYC).", "PBEsol+U single point, 2 runs (26 atoms, 9 k-points, spin-polarised): 30 to 31 s each on 4 vCPUs (Intel Xeon).", "PBEsol+U search for the lowest filling of the orbitals (26 atoms, 9 k-points, spin-polarised, light settings): 3.4 min on 4 vCPUs (Intel Xeon).", "HSE06 single point with band energies (26 atoms, 64 k-points, bands at 5 k-points, spin-polarised): 20 min on 32 vCPUs (AMD EPYC).", "Together these used 13 vCPU-hours."]}}